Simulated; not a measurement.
{"formula": "TiV2B6", "space_group": "P6/mmm", "property": "orbital make-up of the electronic states", "method": {"name": "r²SCAN, with Löwdin's projections of the states", "program": "our DFT code", "known_error": "In our tests on 61 crystals, our DFT code and VASP agreed within 0.05 eV on a centre and 1 point on a share nine times in ten, but another choice of orbitals often changes a share by 10 to 60% of itself, and typically moves a centre by 0.1 eV, or by 0.3 for an early metal's d and 0.7 for a metal's p."}, "notes": ["Our DFT code projects the states on free atoms' orbitals, made orthogonal by Löwdin's method, and our own script averages over energy, so counts and shares are approximate.", "A shell's centre is the mean energy of the middle 80% of its filled states, over all its element's atoms, and its marks are the means around their 10% and 90% points. Its count includes its share of the bonds, so a formally empty shell has one too.", "Energies are from the Fermi level, and states are counted down to −17 eV. A shell may have gaps between its marks, so its centre is a mean and needn't be a level. Weight in a distant band can pull a mark far out, and the centre too.", "Densities of states are of both spins, and are converged to about 5%, except beside narrow peaks and in dips. Those at the Fermi level are averaged over about 0.1 eV, so beside a steep edge they take in its tail.", "The rest of the states lies in shells that aren't named, such as most elements' outer s, or in no orbital, as between the atoms. Most metals' empty p shells aren't projected on, so their neighbours' counts and shares take in part of that weight."], "structure": {"cell": {"a": 5.194, "c": 3.079}, "sites": [["Ti", "1a", 0, 0, 0], ["V", "2c", "1/3", "2/3", 0], ["B", "6k", 0.335, 0, 0.5]], "relaxed_in": "r²SCAN", "starting_structure": "a calculated one from the Alexandria database"}, "values": {"filled_shells": {"Ti 3d": {"electrons_per_atom": 2.9, "centre_eV": -3.79, "lower_mark_eV": -8.9, "upper_mark_eV": -0.8}, "V 3d": {"electrons_per_atom": 3.9, "centre_eV": -3.26, "lower_mark_eV": -7.8, "upper_mark_eV": -0.4}, "B 2p": {"electrons_per_atom": 2.6, "centre_eV": -6.0, "lower_mark_eV": -10.8, "upper_mark_eV": -3.2}}, "states_at_the_fermi_level_per_eV_per_atom": 0.32, "mean_states_per_eV_per_atom_in_ranges_from_the_fermi_level": {"−1.5 to 0 eV": 0.19, "−0.3 to 0 eV": 0.32, "0 to 0.3 eV": 0.33, "0 to 1.5 eV": 0.55}, "shares_at_the_fermi_level_percent": {"V 3d": 72, "Ti 3d": 15, "B 2p": 11, "the rest": 1}, "states_at_the_fermi_level_per_eV_per_atom_of_its_element": {"Ti 3d": 0.44, "V 3d": 1.02, "B 2p": 0.054}}, "ground_state": {"method": "r²SCAN", "program": "our DFT code", "energy_above_hull_meV_per_atom": 6, "magnetic_order": "none"}, "notes_on_the_results": {"notes": ["Within 1.5 eV of the Fermi level the density of states, per eV and atom and averaged over about 0.1 eV, is highest (0.82) at +1.10 eV. Within 1.5 eV of the Fermi level it is lowest (0.098) at −1.00 eV."]}, "run_times": {"this_property": ["Our DFT code, r²SCAN single point with density of states (9 atoms, 768 k-points, 4,725-point k-mesh for the density of states): 21 s on 4 vCPUs (AMD EPYC)."]}}